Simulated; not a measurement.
{"property": "core-level binding energies and their shifts (XPS)", "surface": "bare NiSi(010), in the setting Pnma, whose b is the shortest axis", "species": "ZnEt2 (diethylzinc), adsorbed whole. Its Zn is bonded to 2 Ni and 1 Si of the surface; 1 of its C is bonded to 1 Ni of the surface.", "structure_from": "r²SCAN+rVV10 in our DFT code relaxed it, after a search with a learned potential. It's the lowest structure found in which the adsorbate stays whole, but the search also met a lower product of a reaction. In that functional it lies at -1.47 eV from the clean slab and the free adsorbate.", "series": ["Core levels after adsorption of ZnEt2 on bare silicides and aluminides, changing the compound"], "slab": "The slab was cut from the bulk crystal, with 5 atomic layers. The lowest 2 are held at the bulk's places. Its pattern was then repeated in a wider cell. Here its cell has 80 Ni, 80 Si, Zn, 4 C and 10 H in all, on 2.26 nm², which makes 0.44 of the added species per nm². This five-layer slab takes a (1×2) distortion of up to 0.5 Å, which is calculated and not a measured one, and an adsorbate can change it. The clean face is metastable, as a rearranged form of a slab of 80 atoms lies about 0.1 eV lower in r²SCAN+rVV10.", "definition": "A binding energy is the energy that takes one electron out of that atom's core shell, with the other electrons relaxed and the nuclei held, as in the main line of an X-ray photoelectron spectrum (XPS). It counts from the Fermi level. For a shift from a gas, the clean face's work function is added. A shift is this line less the other, so that a positive one is a higher binding energy. Its initial-state part is the change in the depth of the shell's Kohn–Sham level without a hole, and its final-state part is the rest, which is negative where the hole is better screened. Satellites, multiplets and vibrations are left out.", "method": "Plane-wave PAW DFT in VASP 6.6.1, in r²SCAN, RPBE and PBEsol, all on that one structure, with a cutoff of 450 eV, real-space projectors, Gaussian smearing of 0.15 eV, a shifted 2×2 mesh, and the Coulomb kernel cut off across the vacuum. The PAW files are Ni, Si_GW, Zn, C and H. Each energy is the difference of two self-consistent total energies, with and without the hole (ΔSCF). The hole is spherical and has no spin, and the rest of the core is frozen. The runs have no spin. The electron goes to the Fermi level. Our own classical correction, for a charge and its mirror image with the calculated dipole, takes out the repulsion of the hole's periodic images. Charges are Bader's, from critic2, and count the hole's own. They're only a rough guide to a shift, since a hole makes its atom's basin swell, and the border between two atoms of one element moves easily. So a species' gain of Bader electrons overstates what the hole draws from the slab, most of all where its atom is bonded to the surface. A bond here is a distance within about 0.4 Å of the sum of two covalent radii.", "scale": "The calculation gives only differences, so each functional is made to match one measured line of each element, which no shift depends on: Zn 2p3/2 at 1021.8 eV from the Fermi level in zinc (as given by the X-Ray Data Booklet); C 1s at 290.84 eV in CH4 gas (as given by Wang and Chong, 2025); Ni 2p3/2 at 852.8 eV from the Fermi level in NiAl (as given by Hsu et al., 1988); Si 2p3/2 at 107.1 eV in SiH4 gas (our estimate from the 107.3 eV that Ozaki et al., 2016 give for Si 2p, which we take for the doublet's centre).", "known_errors": "Our lab check was on faces of metals, clean and with atoms or small molecules. r²SCAN missed 19 measured shifts of the substrate's own top atoms by 0.07 eV on average, or 20% of their mean size (RPBE by 0.06 eV and PBEsol by 0.06 eV), and by 0.1 at most, and had the right sign in 15 of the 15 of 0.2 eV or more. It missed 34 binding energies by 0.20 eV on average, or 0.05% (RPBE by 0.26 eV and PBEsol by 0.27 eV), and by 0.7 at most. In a change of those from one species or surface to another it missed by 0.29 eV, or 23% of the changes' mean size. That met our own marks. It had no case like this one, with such a species on this sort of substrate, so these values' errors may be larger. The scale of Zn and Ni is set in a metallic crystal, and carries over to other materials less well. On such scales r²SCAN's binding energies of gases were off from measurements by -0.1 to +0.1 eV for Sn, -1.2 to -0.3 eV for Ti, -1.1 to -0.3 eV for Cr, +0.3 to +0.4 eV for Fe and +0.2 to +0.9 eV for Co (at most 0.3%), and no other element was tested. A distance between such a line and another element's has that error too, and shifts between like compounds should be surer. On the molecules by which we chose the PAW files, r²SCAN's shifts differed on average from those of all-electron PySCF, whose whole core relaxes, by 0.14 eV for Zn (6%; 3 molecules; 0.29 eV in the final-state part alone), 0.05 eV for C (1%; 10 molecules; 0.03 eV in the final-state part alone), 0.08 eV for Ni (8%; 3 molecules; 0.23 eV in the final-state part alone) and 0.18 eV for Si (7%; 6 molecules; 0.11 eV in the final-state part alone). In tests on Al, Cu or Ru, a line moved by 0.02 eV on average and 0.07 at most with the holes twice as far apart, at the same coverage (6 holes, in PBEsol); by 0.01 eV on average and 0.02 at most with a finer k-mesh (6 holes, in PBEsol); by 0.04 eV on average and 0.14 at most with a cutoff of 600 eV and exact projectors (6 holes, in r²SCAN). At the top of a tall species the holes' distance moved one by 0.11 eV. No thicker slab of a metal was tested. No shift of a surface species from a free molecule was checked against measurements, and such a one also has the error of the face's vacuum level. The lines are for this coverage, and include the field of the species in the other cells. In three PBEsol tests outside metals, a quarter of the coverage moved a line by 0.14 to 0.37 eV, or 14 to 27% of the species' change to the vacuum level. A line also depends on its structure: bonds 0.02 Å shorter moved one molecule's Hf 4f by 0.22 eV.", "substrate": {"about": "Its own lines are of a hole in a supercell of 96 atoms of the bulk crystal, at the slab's calculated lattice. The scales' crystals have lattices of their own, so even a pure metal's line can differ a little from the one that sets its scale.", "binding_energy_eV": {"Ni 2p3/2": {"r²SCAN": 853.74, "RPBE": 853.68, "PBEsol": 853.66}, "Si 2p3/2": {"r²SCAN": 99.57, "RPBE": 99.68, "PBEsol": 99.77}}, "clean_face's_work_function_eV": {"r²SCAN": 4.72, "RPBE": 4.54, "PBEsol": 4.73}, "work_function_with_the_species_in_r²SCAN_eV": 4.5}, "lines": [{"line": "Zn 2p3/2", "atom": "Zn1", "which_is": "Zn in ZnEt2, bonded to 2 C, and to 2 Ni and Si of the surface", "atoms_like_it_with_itself": 1, "bond_lengths_ang": {"C": [2.0, 2.13], "surface Ni": [2.4, 2.65], "surface Si": [2.51]}, "height_over_the_clean_face's_outermost_heavy_atom_ang": 1.6, "binding_energy_eV": {"r²SCAN": 1021.4, "RPBE": 1021.39, "PBEsol": 1021.4}, "shifts": [{"from": "free ZnEt2's Zn bonded to 2 C", "eV": {"r²SCAN": -2.3, "RPBE": -2.35, "PBEsol": -2.23}, "initial-state_part_in_r²SCAN_eV": 0.87, "final-state_part_in_r²SCAN_eV": -3.17}], "in_r²SCAN": {"bader_charge_without_and_with_the_hole_e": [0.63, 1.03], "species'_gain_of_bader_electrons_with_the_hole": 0.66, "correction_for_the_hole's_images_already_included_eV": 0.0}}, {"line": "C 1s", "atom": "C2", "which_is": "C in ZnEt2, bonded to 2 H, C and Zn, and to Ni of the surface", "atoms_like_it_with_itself": 1, "bond_lengths_ang": {"H": [1.1, 1.1], "C": [1.53], "Zn": [2.13], "surface Ni": [2.17]}, "height_over_the_clean_face's_outermost_heavy_atom_ang": 2.5, "binding_energy_eV": {"r²SCAN": 283.49, "RPBE": 283.57, "PBEsol": 283.66}, "shifts": [{"from": "free ZnEt2's C bonded to 2 H, C and Zn", "eV": {"r²SCAN": -1.25, "RPBE": -1.33, "PBEsol": -1.23}, "initial-state_part_in_r²SCAN_eV": 1.43, "final-state_part_in_r²SCAN_eV": -2.68}], "in_r²SCAN": {"bader_charge_without_and_with_the_hole_e": [-0.33, -1.16], "species'_gain_of_bader_electrons_with_the_hole": 0.59, "correction_for_the_hole's_images_already_included_eV": -0.01}}, {"line": "C 1s", "atom": "C3", "which_is": "C in ZnEt2, bonded to 2 H, C and Zn", "atoms_like_it_with_itself": 1, "bond_lengths_ang": {"H": [1.09, 1.1], "C": [1.52], "Zn": [2.0]}, "height_over_the_clean_face's_outermost_heavy_atom_ang": 2.9, "binding_energy_eV": {"r²SCAN": 283.12, "RPBE": 283.22, "PBEsol": 283.33}, "shifts": [{"from": "free ZnEt2's C bonded to 2 H, C and Zn", "eV": {"r²SCAN": -1.61, "RPBE": -1.67, "PBEsol": -1.56}, "initial-state_part_in_r²SCAN_eV": 0.98, "final-state_part_in_r²SCAN_eV": -2.59}], "in_r²SCAN": {"bader_charge_without_and_with_the_hole_e": [-0.32, -1.15], "species'_gain_of_bader_electrons_with_the_hole": 0.51, "correction_for_the_hole's_images_already_included_eV": -0.02}}, {"line": "C 1s", "atom": "C4", "which_is": "C in ZnEt2, bonded to 3 H and C", "atoms_like_it_with_itself": 2, "bond_lengths_ang": {"H": [1.09, 1.1, 1.1], "C": [1.52]}, "height_over_the_clean_face's_outermost_heavy_atom_ang": 2.8, "binding_energy_eV": {"r²SCAN": 284.05, "RPBE": 284.11, "PBEsol": 284.08}, "shifts": [{"from": "free ZnEt2's C bonded to 3 H and C", "eV": {"r²SCAN": -1.6, "RPBE": -1.69, "PBEsol": -1.6}, "initial-state_part_in_r²SCAN_eV": 0.55, "final-state_part_in_r²SCAN_eV": -2.15}], "in_r²SCAN": {"bader_charge_without_and_with_the_hole_e": [-0.02, -1.08], "species'_gain_of_bader_electrons_with_the_hole": 0.36, "range_of_the_like_atoms'_initial-state_shifts_from_this_one_eV": [0.0, 0.16], "correction_for_the_hole's_images_already_included_eV": -0.03}}, {"line": "Ni 2p3/2", "atom": "Ni5", "which_is": "surface Ni bonded to 4 Si, and to C and Zn of the species", "atoms_like_it_with_itself": 1, "bond_lengths_ang": {"Si": [2.27, 2.3, 2.36, 2.4], "species C": [2.17], "species Zn": [2.4]}, "height_over_the_clean_face's_outermost_heavy_atom_ang": 0.3, "binding_energy_eV": {"r²SCAN": 853.08, "RPBE": 853.05, "PBEsol": 853.06}, "shifts": [{"from": "the substrate's own line", "eV": {"r²SCAN": -0.66, "RPBE": -0.63, "PBEsol": -0.61}, "initial-state_part_in_r²SCAN_eV": -0.6, "final-state_part_in_r²SCAN_eV": -0.06}], "in_r²SCAN": {"bader_charge_without_and_with_the_hole_e": [-0.32, 0.02], "correction_for_the_hole's_images_already_included_eV": 0.0}}, {"line": "Si 2p3/2", "atom": "Si6", "which_is": "surface Si bonded to 4 Ni and Si, and to Zn of the species", "atoms_like_it_with_itself": 1, "bond_lengths_ang": {"Ni": [2.22, 2.32, 2.33, 2.33], "Si": [2.5], "species Zn": [2.51]}, "height_over_the_clean_face's_outermost_heavy_atom_ang": -0.1, "binding_energy_eV": {"r²SCAN": 99.27, "RPBE": 99.37, "PBEsol": 99.52}, "shifts": [{"from": "the substrate's own line", "eV": {"r²SCAN": -0.3, "RPBE": -0.3, "PBEsol": -0.25}, "initial-state_part_in_r²SCAN_eV": -0.06, "final-state_part_in_r²SCAN_eV": -0.24}], "in_r²SCAN": {"bader_charge_without_and_with_the_hole_e": [0.34, -0.45], "correction_for_the_hole's_images_already_included_eV": 0.0}}, {"line": "Ni 2p3/2", "atom": "Ni7", "which_is": "surface Ni bonded to 5 Si, and to Zn of the species", "atoms_like_it_with_itself": 1, "bond_lengths_ang": {"Si": [2.29, 2.31, 2.33, 2.35, 2.67], "species Zn": [2.65]}, "height_over_the_clean_face's_outermost_heavy_atom_ang": -0.1, "binding_energy_eV": {"r²SCAN": 853.0, "RPBE": 852.97, "PBEsol": 852.96}, "shifts": [{"from": "the substrate's own line", "eV": {"r²SCAN": -0.74, "RPBE": -0.71, "PBEsol": -0.7}, "initial-state_part_in_r²SCAN_eV": -0.68, "final-state_part_in_r²SCAN_eV": -0.06}], "in_r²SCAN": {"bader_charge_without_and_with_the_hole_e": [-0.34, 0.02], "correction_for_the_hole's_images_already_included_eV": 0.0}}], "agreement_of_the_functionals": {"shifts_whose_sign_they_agree_on": 7, "shifts_whose_sign_they_disagree_on": 0, "their_mean_span": "0.08 eV, or 7% of the shifts' mean size"}, "clean_face's_top_atoms'_binding_energies_in_r²SCAN_eV": ["Si bonded to 4 Ni and Si, 0.0 Å deep: 98.99", "Ni bonded to 4 Si, 0.0 Å deep: 852.90", "Si bonded to 5 Ni, 0.0 Å deep: 99.49", "Ni bonded to 5 Si, 0.1 Å deep: 852.82", "Ni bonded to 6 Si, 1.4 Å deep: 853.49", "Si bonded to 6 Ni and Si, 1.7 Å deep: 99.35", "Ni bonded to 6 Si, 2.0 Å deep: 853.55"], "structure": {"about": "In Å, with z along the outward normal. The atoms with lines are numbered, and the rest of the species and the slab's nearest atoms follow.", "cell_ang": [[15.057, 0.0, 0.0], [-1.294, 15.001, 0.0], [0.0, 0.0, 21.0]], "atoms": ["Zn1 0.00 0.00 0.00", "C2 -1.89 -0.43 0.88", "C3 1.46 -0.48 1.27", "C4 2.90 -0.01 1.13", "Ni5 -2.00 -0.33 -1.29", "Si6 1.48 1.09 -1.72", "Ni7 -0.72 1.87 -1.74", "H 3.51 -0.32 1.99", "H 3.37 -0.43 0.24", "H 2.97 1.08 1.05", "H 1.02 -0.10 2.20", "H 1.42 -1.58 1.32", "C -1.79 -1.74 1.65", "H -0.76 -2.02 1.89", "H -2.33 -1.68 2.60", "H -2.23 -2.57 1.08", "H -2.93 -0.25 0.59", "H -1.66 0.43 1.52", "Ni 1.61 3.31 -1.64", "Si -1.95 -2.54 -1.76", "Si 0.20 3.24 -3.32", "Si -3.18 -0.46 -3.26", "Si -0.36 -0.03 -3.00", "Ni 3.37 1.52 -2.99", "Ni 2.05 -0.76 -3.02", "Si -3.07 1.74 -1.70", "Ni -2.02 2.96 -3.60", "Si -2.05 4.19 -1.65", "Ni -4.16 -1.85 -1.78", "Ni 4.03 -2.38 -1.61", "Si 5.26 1.10 -1.66", "Ni -0.31 1.52 -4.84", "Si 1.89 0.68 -4.83", "Si 1.83 -2.68 -1.62", "Ni -0.02 -2.28 -3.02", "Si 4.35 -0.70 -3.07", "Si -5.50 0.40 -1.68", "Si 3.26 3.82 -3.08", "Ni 6.26 -1.02 -1.75"]}, "run_times": ["the ground state of a slab in VASP, in PBEsol and then RPBE and then r²SCAN (175 atoms): 1,809 s on 32 vCPUs (Intel Xeon).", "a core hole of a slab in VASP, in PBEsol and then RPBE and then r²SCAN, 7 runs (175 atoms): 1,243 to 2,788 s each on 32 vCPUs (AMD EPYC, Intel Xeon)."]}